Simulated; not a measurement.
{"formula": "DyMn12", "space_group": "I-4m2", "property": "surface energy and work function", "of": {"face": "(1 0 0)", "terminations": ["Mn, with Mn at 0.69 Å and 4 Mn at 0.92 Å beneath it as cut", "DyMn4, with Mn at 1.34 Å beneath it as cut"]}, "method": {"name": "r²SCAN on a slab", "program": "our DFT code", "known_error": "In our r²SCAN tests on four faces of Fe and Ni, work functions were 0.25 to 1.0 eV too low, and Fe's mean surface energy matched measurement; other magnets' are untested."}, "notes": ["The slab was started in the crystal's magnetic order, and no other was tried at the face.", "The surface stress is rough: in our test on one face of a metal, it went from 0.8 to 1.9 N/m with the mesh and the thickness.", "The moments are sizes, for each element's outermost atoms, however deep those lie. Each is within a sphere whose radius is about 0.4 of its atom's shortest bond, so a change in that bond at the face changes the value by that alone.", "The cut breaks 37.3 Mn–Mn (2.51 to 2.89 Å) and 15.3 Dy–Mn (3.13 to 3.44 Å) bonds per nm², for the two new faces together.", "The slab's two sides differ, so its energy and stress are their means, and any pair of numbers is in the order of the terminations.", "The slab is bare and stoichiometric. A learned potential (PET-OMat) chose its cut and starting positions, from which r²SCAN relaxed it, with its middle held. A reconstruction may have been missed, and no other thickness was tried.", "The remaining notes are on the crystal's structure and ground state.", "Dy is calculated as trivalent, with its 4f electrons held in the core, so their moment and levels are left out. Its PAW file is pslibrary's, regenerated with an added f projector that was set by agreement with VASP.", "r²SCAN can give a metal moments that are too large, or that the real one lacks, and can choose the wrong order.", "r²SCAN's large moments on Mn made several metals' volumes over 5% too large in our tests."], "caution": "The crystal's structure or ground state is in some doubt; see the notes after the results.", "values": {"mean_surface_energy_J_per_m2": 1.72, "work_function_eV": [4.41, 4.08], "mean_tensile_surface_stress_averaged_over_directions_N_per_m": 0.0, "outer_atoms_move_out_from_slab_middle_A": [{"Mn": -0.1}, {"Mn": -0.04, "Dy": -0.19}], "moment_within_spheres_of_topmost_atoms_μB": [{"Mn": 4.1}, {"Mn": 4.05}], "their_moment_within_spheres_in_the_crystal_μB": [{"Mn": 3.78}, {"Mn": 3.72}]}, "structure": {"cell": {"a": 9.056, "c": 5.036}, "sites": [["Dy", "2a", 0, 0, 0], ["Mn", "8h", 0.2462, 0.7462, 0.25], ["Mn", "8i", 0.2243, 0, 0.5276], ["Mn", "8i", 0.3518, 0, 0.0363]], "relaxed_in": "r²SCAN", "starting_structure": "a measured one from the Crystallography Open Database", "slab": {"atoms": 52, "thickness_A": 18.1, "surface_cell": {"a": 5.04, "b": 9.06, "gamma": 90.0}}}, "ground_state": {"method": "r²SCAN", "program": "our DFT code", "energy_above_hull_meV_per_atom": 12, "magnetic_order_without_4f_moments": "antiferromagnetic", "kind_of_order_is_decided_in_this_method": false}, "notes_on_the_results": {"notes": ["The remaining notes are on the crystal's structure and ground state.", "Its volume ends 18% larger than in the measured structure from which it began, which is beyond the usual error.", "The crystal's relaxation began in space group I4/mmm with 13 atoms in the primitive cell, and didn't keep that symmetry.", "The magnetic order is undecided, since the runs disagree on how the lowest states rank.", "Against the structure on which the magnetic orders were first compared, the lowest one's relaxation strains the crystal by up to 1.8% and shifts atoms by up to 0.19 Å."]}, "run_times": {"this_property": ["The learned potential PET-OMat, first guess at the structure, which DFT may not use (26 atoms): 9 s on 4 vCPUs (Intel Xeon).", "The learned potential PET-OMat, screening and relaxations of candidate slabs, 3 runs (at most 96 atoms): from 38 s (1 face) to 2.4 min (6 faces) on 16 vCPUs, summing to 4.2 min.", "Our DFT code, r²SCAN relaxation in a fixed cell, 4 runs (spin-polarised, cell with vacuum): from 10 min (52 atoms, 32 k-points, 6 steps) to 29 min (78 atoms, 16 k-points, 8 steps) on 16 vCPUs (Intel Xeon), summing to 69 min.", "Our DFT code, r²SCAN single point, 7 runs (spin-polarised): from 6.0 min (26 atoms, 528 k-points) to 15 min (52 atoms, 55 k-points, cell with vacuum) on 16 vCPUs, summing to 72 min.", "Together these used 39 vCPU-hours.", "These runs were for 4 cuts of its faces together."]}}